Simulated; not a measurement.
{"formula": "Mg4Ta2O9", "space_group": "P-3c1", "property": "a calculation that gave no result", "of": "the optical frequencies, with the atoms that move in each", "method": {"name": "lattice dynamics at Γ, starting from the crystal as relaxed in BEEF-vdW", "program": "VASP 6.6.1", "in_general": "The harmonic frequencies at the zone centre of the primitive cell are calculated in the ground state's own method and magnetic order, for a metal or an insulator. They leave out the longitudinal shift, anharmonicity and the rest of the zone, so they can't show that a crystal is stable. Against 15 or more crystals' measurements, r²SCAN's and HSE06's highest frequency was typically 2 or 3% off, more if soft. Our DFT code gives the force constants, or VASP the forces on displaced atoms, from which our own scripts take them. The scripts impose the crystal's symmetry and the acoustic sum rule, and find the modes."}, "notes": ["Its times may leave out other runs that it had begun."], "structure": {"cell": {"a": 5.223, "c": 14.223}, "sites": [["Mg", "4d", "1/3", "2/3", 0.0164], ["Mg", "4d", "1/3", "2/3", 0.3082], ["Ta", "4c", 0, 0, 0.1428], ["O", "6f", 0.2879, 0, 0.25], ["O", "12g", 0.0282, 0.3443, 0.9151]], "relaxed_in": "BEEF-vdW", "starting_structure": "a measured one from the Crystallography Open Database"}, "notes_on_the_results": {"notes": ["VASP's energy converged, but its forces still moved by over 0.0005 eV/Å between restarts, which our script counted as an unconverged SCF. That test of ours is probably too strict here."]}, "run_times": {"this_calculation": ["VASP, BEEF-vdW forces in one displaced cell for Γ phonons, 4 runs (30 atoms, 36 k-points): 10 to 23 min each on 16 vCPUs, summing to 65 min.", "VASP, BEEF-vdW forces in one displaced cell for Γ phonons, with its SCF unconverged (30 atoms, 36 k-points): 31 min on 16 vCPUs (AMD EPYC).", "Together these used 26 vCPU-hours."]}}